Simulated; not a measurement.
{"formula": "V3Sb", "space_group": "Pm-3n", "property": "Bader charges", "method": {"name": "r²SCAN, with Bader's analysis of the density", "program": "our DFT code", "known_error": "In our tests on over 100 crystals, our DFT code's and VASP's mean charges of an element differed by 0.01 e in the median, and by about 0.3 e at most, in perchlorates, where our DFT code's match a calculation with all the electrons."}, "notes": ["A Bader charge is not an oxidation state: in a salt it's usually smaller, and in an alloy it also counts how the atoms share the space.", "Our own script averages the atoms' charges, and gives any maximum of the density on a bond between two like atoms of a non-metal or metalloid to those atoms.", "Electrons between the atoms, as in an electride, count as an atom's unless the density has a maximum there.", "The values leave out spin–orbit coupling."], "values": {"mean_charges_e": {"V": 0.45, "Sb": -1.36}, "mean_basin_volumes_Å3": {"V": 12.2, "Sb": 22.5}}, "structure": {"cell": {"a": 4.905}, "sites": [["V", "6c", 0.25, 0, 0.5], ["Sb", "2a", 0, 0, 0]], "relaxed_in": "r²SCAN", "starting_structure": "a measured one from the Crystallography Open Database"}, "ground_state": {"method": "r²SCAN", "program": "our DFT code", "energy_above_hull_meV_per_atom": 0, "magnetic_order": "none"}, "run_times": {"this_property": ["Our DFT code, r²SCAN single point with Bader charges (8 atoms, 686 k-points): 9 s on 4 vCPUs (AMD EPYC)."]}}